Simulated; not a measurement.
{"formula": "Sc5HfN5", "space_group": "C2/m", "property": "optical response and colour of a metal", "method": {"name": "r²SCAN", "program": "dft", "known_error": "In our tests on 21 metals, its reflectance near 633 nm missed the measured one by 4 percentage points in the median, but by 19 to 28 in copper, TiN and AuAl₂, and in an earlier test by 38 in VN."}, "notes": ["The spectrum is that of independent particles, without local fields or spin–orbit coupling. The free electrons' damping isn't calculated, but taken as 0.1 eV. The transitions between bands are smeared by 0.1 eV, and their lifetimes, which would smooth peaks and dips, are left out.", "A reflectance is a flat surface's at normal incidence, and the colour is that of its mirror reflection in daylight. They and ε are means over polarisations. The film is free-standing and has that mean ε, and the sunlight is AM1.5G. The sphere is far smaller than the wavelength, and a value for a range is a mean over photon energy. The dip is the lowest clear local minimum from 390 to 750 nm, and its place is only rough.", "The lowest plasmon is taken as the first energy at which ε₁ rises through zero with an ε₂ under 2, or under 5 if that zero is sharp. The strongest peak of energy loss can lie far higher. Over 8 eV ε₁ often grazes zero, so the plasmon can be many eV wide, and another zero could have counted. Its energy hasn't been tested against measurement."], "structure": {"cell": {"a": 10.115, "b": 4.501, "c": 6.381, "beta": 108.59}, "sites": [["Sc", "2a", 0, 0, 0], ["Sc", "4i", 0.3229, 0, 0.1695], ["Sc", "4i", 0.3295, 0, 0.657], ["Hf", "2c", 0, 0, 0.5], ["N", "2d", 0, 0.5, 0.5], ["N", "4i", 0.1642, 0, 0.3331], ["N", "4i", 0.1649, 0, 0.8318]], "relaxed_in": "r²SCAN", "starting_structure": "a calculated one from the Alexandria database"}, "values": {"unscreened_plasma_energy_of_free_electrons_eV": 3.82, "least_unscreened_plasma_energy_over_polarisations_eV": 3.48, "polarisation_of_plasmon_and_onset": "in the direction in which the crystal conducts best", "lowest_plasmon_eV": 14.21, "interband_onset_eV": null, "reflectance_percent": {"450 nm": 15, "550 nm": 32, "633 nm": 40, "650 nm": 41}, "permittivity_at_633_nm": {"ε1": 0.47, "ε2": 7.6}, "dip_in_reflectance": {"wavelength_nm": 460, "reflectance_percent": 15}, "interband_ε2": {"0.5 eV": 21, "0.75 eV": 18, "1 eV": 16, "1.25 eV": 12, "1.5 eV": 8.5, "2 eV": 7.4, "3 eV": 2.8, "5 eV": 5.4}, "colour_CIELAB": {"L*": 63, "a*": 4, "b*": 28, "C*": 28}, "sunlight_absorbed_by_an_opaque_piece_percent": 55, "daylight_through_a_10_nm_film_percent": 59, "width_of_hyperbolic_range_eV": 0.0, "absorption_of_a_small_sphere_in_water_um2_per_um3": {"400 to 700 nm": 24, "700 to 1350 nm": 13}, "mean_interband_ε2_from_800_to_2500_nm": 15}, "ground_state": {"method": "r²SCAN", "program": "dft", "energy_above_hull_meV_per_atom": 28, "magnetic_order": "none"}, "notes_on_the_results": {"notes": ["The free electrons' plasma energy is 3.82 eV (4.0 along b, 4.0 at 4° from a and 3.5 nearly perpendicular to the ab plane). The plasmon is given for light polarised in the direction in which the crystal conducts best. That polarisation's ε₁ first rises through zero at 1.42 eV, but with an ε₂ of 6.1 that is too damped to count as a plasmon. The lowest zero that is sharp, or has little loss, is the plasmon at 14.21 eV.", "For light polarised in the direction in which the crystal conducts best, the ε₂ of the transitions between bands is already over 1 at 0.3 eV, the lowest energy that is looked at, so no onset is given. A clear window, in which it stays under 1 just above the plasmon, is looked for only where the plasmon lies under 5 eV.", "At 633 nm, by axis, ε is −2.1 + 4.6i at 34° from a, −1.0 + 5.4i at 15° from c and 4.5 + 13i along b. Depending on the polarisation, the reflectance runs from 37 to 42%, a contrast of 5 points.", "Between 0.5 and 5 eV, a small sphere of it in water absorbs with its most prominent peak at 2.36 eV, where its cross-section for each volume is 32 μm² per μm³ and ε is −1.7 + 5.6i for the polarisation that absorbs most. The sphere's plasmon needs ε₁ near −3.5 and a small ε₂.", "From 1.43 eV to 2.07 eV, ε₁ is negative for one polarisation and positive for another, and that is the widest of several such stretches. But to count as hyperbolic it has to be larger in size than ε₂ in both, and no such range is 0.05 eV wide. Within that stretch it comes nearest at 1.71 eV, where ε is −4.9 + 6.5i at 48° from a and 4.5 + 6.0i along b."]}, "run_times": {"this_property": ["r²SCAN single point with independent-particle optics (11 atoms, 480 k-points, 75 empty bands): 11 min on 16 vCPUs (AMD EPYC)."]}}